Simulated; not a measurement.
{"formula": "TiSn2O4", "space_group": "P4_2/mbc", "property": "point defect", "of": {"defect": "F on O's site", "site": ["O", "8h", 0.0979, 0.6191, 0]}, "method": {"name": "r²SCAN supercell at one k-point, searched from several starting structures in PBEsol, relaxed in VASP, given its energies by single points in our DFT code, corrected for its size, and set against HSE06's band edges", "program": "VASP 6.6.1 for the supercells' structures, with our DFT code for their energies, our DFT code for the band edges and the permittivity, our DFT code for the search for higher spins, and pydefect 0.10.1 for the correction", "known_error": "Twenty donors' levels were 0.15 eV from measured ones on average, but the seven deeper than 0.1 eV were 0.4 off and the worst 1.4; formation energies were 0.5 eV off for Schottky and Frenkel pairs, nearly all in halides, and a like calculation of neutral oxygen vacancies was 0.8 eV off. All those tests but the oxygen vacancies' had VASP's energies for the supercells, and not our DFT code's. For those energies the cells weren't relaxed again in our DFT code, which would usually change the energies only slightly. A capture's relaxation and emission peak are more sensitive to that."}, "notes": ["Only the nearest neighbours are listed, so longer bonds may be left out.", "The remaining notes are on the crystal's structure and ground state.", "The gap in r²SCAN is typically 20 to 30% too narrow, by our tests."], "caution": "Some of these results are doubtful; see the notes after them.", "structure": {"cell": {"a": 8.535, "c": 5.922}, "sites": [["Ti", "4d", 0, 0.5, 0.25], ["Sn", "8h", 0.148, 0.1633, 0], ["O", "8g", 0.3366, 0.8366, 0.25], ["O", "8h", 0.0979, 0.6191, 0]], "relaxed_in": "r²SCAN", "starting_structure": "a calculated one from the Materials Project"}, "values": {"host_band_gap_eV": 1.96, "stable_charges": [1, 0], "further_charges_may_be_stable": true, "transition_levels": [{"charges": "+1/0", "above_valence_band_eV": 1.42, "below_conduction_band_eV": 0.53}], "formation_energy_with_fermi_level_at_valence_band_top_eV": {"+1": -0.84, "0": 0.58}, "formation_energy_with_fermi_level_in_mid_gap_eV": 0.14, "growth_for_these_energies": {"favours_the_defect": "most", "chemical_potentials_from_elements_at_0_K_eV": {"F": -3.62, "O": -2.8}, "in_equilibrium_with": ["the phases into which the crystal would decompose, in its place", "elemental Sn", "solid TiO₂ from the Materials Project", "solid Sn₄OF₆ from the Materials Project"]}, "unpaired_electrons": {"+1": 0, "0": 1}, "capture_of_a_carrier": {"charge_before": 0, "captures": "hole", "zero_phonon_line_eV": 1.42, "relaxation_energy_eV": 0.55, "mean_phonon_energy_meV": 67, "huang_rhys_factor": 8.1, "classical_barrier_to_nonradiative_capture_eV": 0.35, "emission_peak_if_radiative_eV": 0.88, "emission_width_at_300_K_eV": 0.49}}, "ground_state": {"method": "r²SCAN", "program": "our DFT code", "energy_above_hull_meV_per_atom": 23, "magnetic_order": "none"}, "notes_on_the_results": {"notes": ["Charges from +1 to −1 were calculated, in a supercell of 56 atoms whose images lie 10.4 Å apart. There, at one mean-value k-point, away from Γ, VASP relaxed nine defect structures with PBEsol, and then, with r²SCAN, the best at each charge that the defect held. A relaxation stops, often at its first step in the second functional, once it is predicted to gain under 4 meV more in the first or 8 meV in the second, and that gain is counted. One that runs out of steps may have up to 50 meV left. The size correction (after Kumagai and Oba) uses a static permittivity of 22 to over 200 by axis. Of two sites it is on the one that is lowest at a charge of +1, by 0.05 eV in PBEsol. Its other charges were started only there, and on another site its levels may differ.", "Aligned by the mean electrostatic potential, HSE06's valence-band top lies 0.26 eV below r²SCAN's, and its conduction-band bottom 0.51 eV above r²SCAN's, whose gap is 1.19 eV with the supercell's settings. These values leave out spin–orbit coupling, which hardly changes the ground state's gap. Unless it is said below, a deep level stays put while those edges move, so its depth changes by that edge's shift.", "The formation energies and levels are from single points in our DFT code with r²SCAN, at the same k-point, on the structures that VASP relaxed: the perfect cell's and the defect's at charges of +1, 0 and −1, and also as the trapped electron distorts it. The elements' energies are our DFT code's too, as the chemical potentials are. The structures, the spins, the orbitals that decide which states count and the relaxation that follows a capture are VASP's. So are r²SCAN's own gap and band edges above.", "At a charge of +1, it has 2 Ti at 2.14 Å and 1 Sn at 2.46 Å, where O had 2 Ti at 1.98 Å and 1 Sn at 2.20 Å. At a charge of 0, with one unpaired electron and 81% of the atoms' spin on two Ti, it has 2 Ti at 2.17 Å and 1 Sn at 2.45 Å, where O had 2 Ti at 1.98 Å and 1 Sn at 2.20 Å.", "These energies put the crystal 23 meV per atom above its competing phases of other formulas, which is within the functional's error, so it is taken as level with them, which narrows the chemical potentials' range or fixes them.", "Where a closed shell's last filled and first empty orbitals lay close in energy and were at least partly localised, our DFT code relaxed it in r²SCAN both without spin and as a triplet. For the charge of −1, where they lay 0.04 eV apart, the triplet was then relaxed in VASP too, and there it lies 0.99 eV lower than the closed shell once the spread carriers have moved with the band edges (0.48 eV lower before), and so takes its place. No state with opposed spins and no net moment was sought.", "At a charge of 0 the defect can capture a hole from the valence-band top, which frees 1.42 eV. The atoms then move, by 1.5 amu^½ Å in mass-weighted distance, and give 0.55 eV to phonons, so the emission peaks at 0.88 eV. Of that relaxation, 0.20 eV is the correction for the cell's size, mostly for the ions' polarisation beyond it. The motion and its forces are only those within the cell. By the forces that set off that motion, the phonons' mean energy is 67 meV, and so the Huang–Rhys factor is 8.1. That makes the band 0.45 eV wide at half its height in the cold, and 0.49 eV at 300 K. The two states' parabolas cross 0.35 eV up, which is the classical barrier to capture without light. Any error in HSE06's gap passes into these energies. Stiff modes rule the phonons' mean energy, so the Huang–Rhys factor is a lower bound. In our tests in GaN, this method's emission peaks were 0.15 to 0.9 eV too low.", "At a charge of −1 the extra electrons spread widely from each of the search's usual starting structures that settled in PBEsol, whose conduction band lies too low. A DX centre isn't ruled out.", "These further numbers aren't settled. A state at a charge of −1 isn't counted, since a carrier is too loosely held for this method to be trusted on its energy. If it is counted, then by r²SCAN's own states, at +1, 0 and −1, (0/−1) lies 0.07 eV below the conduction-band bottom. A carrier in a wide orbital is counted from its band edge there, and moves with it from r²SCAN to HSE06. The energy of so spread an electron depends on the cell. At its one k-point, the perfect crystal's lowest empty level lies 0.25 eV above the conduction-band bottom.", "F₂ and O₂ are taken as no richer than at 1000 K and 1 bar, and all else is at 0 K. With the Fermi level less than 0.84 eV above the valence-band top its energy is below zero, so it would form until it had pushed the Fermi level back."]}, "run_times": {"this_property": ["Our DFT code, r²SCAN single point, 6 runs: from 16 s (28 atoms, 24 k-points) to 1.7 min (56 atoms, 1 k-point, spin-polarised, charged cell) on 4 vCPUs (Intel Xeon), summing to 4.0 min.", "Our DFT code, HSE06 single point with band energies (28 atoms, 54 k-points, bands at 1 k-point): 4.2 min on 16 vCPUs (AMD EPYC).", "Our DFT code, r²SCAN single point with band energies, 2 runs (28 atoms, 54 k-points): 20 s (bands at 4 k-points) and 40 s (bands at 12 k-points) on 4 vCPUs.", "Our DFT code, r²SCAN DFPT Γ-point phonons, permittivity and Born charges with their ground state (28 atoms, 54 k-points, further k-points of its own for the field's response): 3.7 min on 16 vCPUs (AMD EPYC).", "Our DFT code, r²SCAN DFPT Γ-point phonons with their ground state (28 atoms, 192 k-points): 12 min on 16 vCPUs (Intel Xeon).", "pydefect, finite-size charge corrections, 18 runs: 2 to 5 s each on 4 vCPUs (AMD EPYC), summing to 52 s.", "Our DFT code, r²SCAN relaxation of a supercell's atoms, to compare its spins, 2 runs (56 atoms, 1 k-point): 2.0 min (3 steps) and 3.6 min (spin-polarised, 4 steps) on 4 vCPUs (Intel Xeon).", "Its runs, timed or not, include those on the perfect crystal, and any on an element, but not those behind its hull of competing phases."]}}